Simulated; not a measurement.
{"formula": "AgMnF6", "space_group": "P-1", "property": "dielectric response", "method": {"name": "r²SCAN+U (U = 1.7 eV on Mn) finite displacements for the vibrations and the Born charges, by forces and Berry phases, and HSE06 perturbation theory for the electronic permittivity, at 0 K, in its magnetic order", "program": "dft", "known_error": "In our tests of this method on magnetic insulators in which HSE06 gave a value, most of them with a U, the electronic permittivity was typically 5% from the measured one (12 crystals, whose mean errors reached 10%), and the static one typically 7% (15, many measured at room temperature, whose mean errors reached 21%), but no tested crystal had a moment on a 4d or 5d metal."}, "notes": ["Perturbation theory here doesn't take r²SCAN with spin, so the electronic permittivity is HSE06's, on the same structure.", "The indices and the reflectance, at normal incidence, hold well below the gap and above the vibrations, and the polarisability is by Clausius and Mossotti's relation. A single permittivity is a mean over directions, and the single index and the reflectance follow from the mean electronic permittivity. The principal indices are listed lowest first, and the birefringence is their spread.", "Tensors have x along a and y in the plane of a and b, and a Born tensor is that of the atom at its site's listed position, with a row for each direction of the field. An element's sites are numbered in the structure's order.", "The listed frequencies are harmonic, at Γ and transverse, with each degenerate set given once. Stability away from Γ wasn't calculated.", "The remaining notes are on the crystal's structure and ground state.", "r²SCAN+U can choose the wrong magnetic order, or give one to a crystal that really has none."], "caution": "Some of these results are doubtful; see the notes after them.", "structure": {"cell": {"a": 4.91, "b": 5.148, "c": 5.296, "alpha": 65.93, "beta": 89.32, "gamma": 59.11}, "sites": [["Ag", "1a", 0, 0, 0], ["Mn", "1f", 0.5, 0, 0.5], ["F", "2i", 0.1194, 0.1549, 0.2704], ["F", "2i", 0.2668, 0.1631, 0.7313], ["F", "2i", 0.4484, 0.4024, 0.2884]], "relaxed_in": "r²SCAN+U (U = 1.7 eV on Mn)", "starting_structure": "a calculated one, made by putting other elements into a structure from the Materials Project or the Crystallography Open Database and relaxing it with the learned potential PET-OMat"}, "values": {"static_permittivity": 6.37, "electronic_permittivity": 3.14, "ionic_permittivity": 3.22, "refractive_index": 1.77, "principal_refractive_indices": [1.639, 1.823, 1.848], "birefringence": 0.209, "reflectance_below_the_gap": 0.078, "electronic_polarisability_Å3_per_formula_unit": 10.1, "static_permittivity_tensor": [[6.74, -0.24, 0.03], [-0.24, 5.27, 0.49], [0.03, 0.49, 7.08]], "electronic_permittivity_tensor": [[3.29, 0.14, -0.06], [0.14, 2.83, 0.25], [-0.06, 0.25, 3.31]], "born_charges_e": [{"site": "Ag", "mean": 2.56, "tensor": [[2.78, 0.54, -0.05], [-0.03, 2.09, 0.34], [-0.24, 0.36, 2.81]]}, {"site": "Mn", "mean": 4.13, "tensor": [[4.32, -1.2, -0.11], [0.94, 3.59, 0.33], [0.36, 0.21, 4.48]]}, {"site": "F1", "mean": -1.15, "tensor": [[-1.62, -0.16, -1.0], [-0.46, -0.52, -0.41], [-1.09, -0.19, -1.33]]}, {"site": "F2", "mean": -1.12, "tensor": [[-1.16, 0.73, 0.82], [0.45, -0.94, -0.59], [0.7, -0.74, -1.27]]}, {"site": "F3", "mean": -1.07, "tensor": [[-0.77, -0.24, 0.26], [-0.44, -1.38, 0.66], [0.33, 0.64, -1.05]]}], "infrared_active_frequencies_cm-1": [125, 156, 168, 207, 232, 297, 316, 379, 399, 544, 547, 639], "permittivity_that_each_adds": [0.58, 0.55, 0.36, 0.02, 0.09, 0.1, 0.02, 0.08, 0.04, 0.58, 0.53, 0.28], "other_optical_frequencies_cm-1": [103, 129, 203, 289, 313, 318, 449, 518, 603], "highest_polar_longitudinal_frequency_cm-1": 730}, "ground_state": {"method": "r²SCAN+U", "program": "dft", "energy_above_hull_meV_per_atom": 0, "magnetic_order": "ferrimagnetic"}, "notes_on_the_results": {"notes": ["Of the 3.22 that the ions add to the mean permittivity, 0.58 comes from the vibration at 544 cm⁻¹ (kinetic energy 64% F and 36% Mn), 0.58 from that at 125 cm⁻¹ (57% Ag, 33% F and 10% Mn) and 0.55 from that at 156 cm⁻¹ (57% F and 39% Ag). The polar vibrations' mean frequency, weighted by what each adds and taken over inverse squares, is 199 cm⁻¹.", "The lowest optical vibration's kinetic energy is 100% F, and the highest one's 55% F and 44% Mn.", "Where the gap without exact exchange is narrow or closed, as it is here, HSE06's electronic permittivity can be far off.", "The structure's symmetry forbids piezoelectricity.", "For comparison, the crystal was relaxed again and calculated wholly in PBEsol, with a U of 5 eV on Ag and 3.9 eV on Mn. Its volume there is 1.8% larger. Its gap on the k-mesh is then 1.03 eV. That gives a mean electronic permittivity of 3.78 and a static one of 7.17, with the lowest vibration at 96 cm⁻¹. That relaxation, and any run in PBEsol with phonons or Berry phases, count in this record's times, but not in its values.", "The remaining notes are on the crystal's structure and ground state.", "The crystal has moments on Ag, which has no U, and in our tests on such compounds the gap in r²SCAN+U was typically a third of HSE06's."]}, "run_times": {"this_property": ["r²SCAN+U finite-difference Γ-point phonons with their ground state (8 atoms, 392 k-points, spin-polarised): 3.0 min on 16 vCPUs (AMD EPYC).", "r²SCAN+U single point with Berry-phase polarisation, 25 runs (8 atoms, 448 k-points, spin-polarised): 10 to 22 s each on 16 vCPUs, summing to 7.1 min.", "HSE06 single point (8 atoms, 80 k-points, spin-polarised): 21 s on 16 vCPUs (AMD EPYC).", "HSE06 DFPT permittivity and Born charges with their ground state (8 atoms, 80 k-points, further k-points of its own for the field's response, spin-polarised): 4.5 min on 16 vCPUs (AMD EPYC).", "PBEsol+U single point, 4 runs (8 atoms, spin-polarised): from 7 s (48 k-points, light settings) to 10 s (100 k-points) on 4 vCPUs, summing to 34 s.", "PBEsol+U single point (8 atoms, 392 k-points, spin-polarised): 10 s on 16 vCPUs (AMD EPYC).", "PBEsol+U search for the lowest filling of the orbitals, 2 runs (8 atoms, 3×3×3 k-mesh, spin-polarised, light settings): 4 to 11 s each on 4 vCPUs.", "PBEsol+U relaxation (8 atoms, 100 k-points, spin-polarised, 7 steps): 13 s on 16 vCPUs (AMD EPYC).", "PBEsol+U single point with band energies, 2 runs (8 atoms, 392 k-points, spin-polarised): 13 s (bands at 29 k-points) and 16 s (bands at 316 k-points) on 16 vCPUs (AMD EPYC).", "PBEsol+U DFPT Γ-point phonons, permittivity and Born charges with their ground state (8 atoms, 240 k-points, further k-points of its own for the field's response, spin-polarised): 68 s on 16 vCPUs (AMD EPYC).", "Together these used 4.6 vCPU-hours."]}}